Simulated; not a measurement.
{"formula": "Ca4IrPt", "space_group": "C2/c", "property": "Mössbauer parameters", "of": {"nucleus": "193Ir"}, "method": {"name": "r²SCAN", "program": "dft", "known_error": "These runs use's own PAW data, which differ from the ground state's."}, "notes": ["Spin–orbit coupling is left out, which can move the gradients at and beside Ir and Pt. In our tests it moved some heavy elements' by next to nothing, and Bi's in Bi₂Se₃ by over half."], "values": {"sites": {"Ir": {"isomer_shift_mm_per_s": 1.71, "quadrupole_splitting_mm_per_s": -4.73, "Vzz_1e21_V_per_m2": -30.4, "asymmetry": 0.21, "Vzz_axis": "along c (towards a neighbouring Ir)"}}}, "structure": {"cell": {"a": 9.123, "b": 13.274, "c": 6.309, "beta": 123.05}, "sites": [["Ca", "8f", 0.1248, 0.1751, 0.0911], ["Ca", "8f", 0.1998, 0.4419, 0.2665], ["Ir", "4e", 0, 0.0026, 0.25], ["Pt", "4e", 0, 0.6374, 0.25]], "relaxed_in": "r²SCAN", "starting_structure": "a calculated one from the Alexandria database"}, "ground_state": {"method": "r²SCAN", "program": "dft", "energy_above_hull_meV_per_atom": 12, "magnetic_order": "none"}, "notes_on_the_results": {"notes": ["The parameters are for atoms at rest. Velocities are for the γ ray of 73 keV. The splitting has the sign of eQVzz, for the ground level's tabulated quadrupole moment Q of +751 mb (Stone, IAEA, INDC(NDS)-0833, 2021).", "By Löwdin's projections in the DFT code, Ir's d orbitals hold 8.36 electrons, and dxy + dx²−y² − (dxz + dyz)/2 − dz² is +0.14, with z along the axis of Vzz. These counts move charge from anions to cations, so they compare only between sites with like neighbours, and to about 0.03 electron. A positive imbalance makes Vzz more positive, but uneven p orbitals, which aren't counted, often outweigh it.", "The isomer shift is against Ir metal, from the density at the nucleus by a straight line that is fitted to the measured shifts of 7 sites. So few sites make the known error itself unsure, and five of them are complex ions, which we calculated in salts of our own choice."]}, "run_times": {"this_property": ["r²SCAN single point with electric field gradients (12 atoms, 640 k-points): 4.7 min on 4 vCPUs (Intel Xeon).", "r²SCAN single point with electric field gradients on a coarser k-mesh as a check (12 atoms, 288 k-points): 70 s on 4 vCPUs (Intel Xeon).", "r²SCAN single point (12 atoms, 288 k-points): 20 s on 16 vCPUs (AMD EPYC).", "Together these used 29 vCPU-minutes."]}}